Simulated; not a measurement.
{"formula": "LiBaBiSe3", "space_group": "P2_1/m", "property": "Bader charges", "method": {"name": "r²SCAN+rVV10, with Bader's analysis of the density", "program": "our DFT code", "known_error": "In our tests on over 100 crystals, our DFT code's and VASP's mean charges of an element differed by 0.01 e in the median, and by about 0.3 e at most, in perchlorates, where our DFT code's match a calculation with all the electrons."}, "notes": ["Sites are numbered by element in the order of the structure's list, and are given only where an element's atoms differ by 0.05 e or more.", "A Bader charge is not an oxidation state: in a salt it's usually smaller, and in an alloy it also counts how the atoms share the space.", "Our own script averages the atoms' charges, and gives any maximum of the density on a bond between two like atoms of a non-metal or metalloid to those atoms.", "The values leave out spin–orbit coupling.", "The remaining notes are on the crystal's structure and ground state.", "Without spin–orbit coupling, the gap in r²SCAN+rVV10 of a compound of Pb, Bi or Po can be far wider than the real one, as it is in PbTe and Bi₂Te₃.", "With spin–orbit coupling a gap in r²SCAN+rVV10 is usually too narrow, so it needn't be nearer the real one than the gap without."], "values": {"mean_charges_e": {"Li": 0.87, "Ba": 1.46, "Bi": 1.19, "Se": -1.17}, "charges_of_unlike_sites_e": {"Se1": -1.15, "Se2": -1.0, "Se3": -1.37}, "mean_basin_volumes_Å3": {"Li": 3.6, "Ba": 28.0, "Bi": 23.6, "Se": 37.7}}, "structure": {"cell": {"a": 8.87, "b": 4.285, "c": 9.272, "beta": 104.97}, "sites": [["Li", "2e", 0.0881, 0.25, 0.0932], ["Ba", "2e", 0.1967, 0.25, 0.7462], ["Bi", "2e", 0.6735, 0.25, 0.6575], ["Se", "2e", 0.1071, 0.25, 0.3733], ["Se", "2e", 0.5525, 0.25, 0.328], ["Se", "2e", 0.7939, 0.25, 0.9803]], "relaxed_in": "r²SCAN+rVV10", "starting_structure": "a calculated one from the Alexandria database"}, "ground_state": {"method": "r²SCAN+rVV10", "program": "our DFT code", "energy_above_hull_meV_per_atom": 18, "magnetic_order": "none"}, "run_times": {"this_property": ["Our DFT code, r²SCAN+rVV10 single point with Bader charges (12 atoms, 120 k-points): 19 s on 16 vCPUs (Intel Xeon)."]}}